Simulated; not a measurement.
{"material": "CoAl(110) on B-ended MgB₂(10−14) (aluminium diboride structure)", "family": "metal films on borides", "design": {"metal": "CoAl(110)", "substrate": "MgB2(10-14):B"}, "interface": "CoAl(110) on B-ended MgB₂(10−14) (aluminium diboride structure)", "metal_structure": "caesium chloride", "model": "A clean film on a clean face, at 0 K. It is strained to a common cell with at least six of its atoms to a layer, and never to a smaller one or a multiple of that, even where the two lattices match, so it usually meets the face at many different sites. The work of adhesion is the work to part them, or twice the metal's surface energy if that is less. The contact angle follows from it by the Young–Dupré equation.", "method": "r²SCAN+rVV10 with PAW at 450 eV, in the DFT code. The learned potential PET-MAD searched for the face's reconstruction and the film's placing, and DFT relaxed the lowest that it found, with the ceramic's lower half held and the film's outer layers rigid. There is no dipole correction. Each material's crystal and surface energy, and an insulator's band edges, were calculated once beforehand, and aren't among this design's timed runs.", "check_against_measurements": {"summary": "The work of adhesion was compared with published wetting, mostly read at second hand (Samsonov 1973, Passerone 2006 and 2007, and others). Nearly all is of liquid drops, whose works were divided by 0.78, the median ratio of the liquids' measured tensions to the calculated surface energies. On 18 pairs, changes were 1.21 J/m² off, against 1.36 for predicting none. All 18 were calculated to wet fully, though 13 were measured at over 90°, perhaps on oxidised faces. Each value is then twice the metal's surface energy, whatever the substrate. With one disputed pair, Cu on TiB₂, the method is no better than predicting no change. The height is unchecked. Those pairs are all on TiB₂, ZrB₂ and HfB₂, so the other borides are unchecked, as are films of Sb, Bi and compounds.", "properties": {"work of adhesion": {"bar": "missed, with an error in a change of 1.21 J/m² where at most 0.45 was allowed, and 55% of signs right where 80% were needed", "least_change_taken_as_resolved": "1.3 J/m²"}}}, "warnings": ["This face's ending names its highest atoms, or an ionic crystal's highest cation, which needn't make up its whole outer plane.", "The film is perfectly ordered, and none of its elements is let gather at a face. Its contact angle is only formal."], "work_of_adhesion_J_per_m2": 2.93, "work_to_part_J_per_m2": 2.93, "work_to_part_before_sides_relax_J_per_m2": 4.17, "work_to_part_by_PET_MAD_J_per_m2": 2.44, "given_back_as_sides_relax_J_per_m2": {"film": 0.19, "ceramic": 1.05}, "contact_angle_degrees": 84, "metal_surface_energy_J_per_m2": 2.67, "ceramic_surface_energy_mean_of_both_faces_J_per_m2": 2.19, "first_layer_above_highest_ceramic_atom_angstrom": 1.27, "first_layer_to_nearest_ceramic_atom": {"Al–B": {"least_angstrom": 2.2, "mean_angstrom": 2.73, "film_atoms": 9, "film_atoms_near_the_least": 5, "near_means_within_angstrom": 0.35}, "Al–Mg": {"least_angstrom": 2.75, "mean_angstrom": 3.28, "film_atoms": 9, "film_atoms_near_the_least": 4, "near_means_within_angstrom": 0.35}, "Co–B": {"least_angstrom": 1.91, "mean_angstrom": 2.88, "film_atoms": 9, "film_atoms_near_the_least": 5, "near_means_within_angstrom": 0.35}, "Co–Mg": {"least_angstrom": 2.39, "mean_angstrom": 3.23, "film_atoms": 9, "film_atoms_near_the_least": 4, "near_means_within_angstrom": 0.35}}, "in_the_top_angstrom_of_a_cell_of_the_bare_face": "2 B", "area_angstrom2": 103.0, "film_principal_strains": [0.0683, -0.0463], "angle_as_laid_between_film_shortest_in_plane_bond_and_face_shortest_repeat_degrees": 29.3, "k_mesh": [3, 2, 1], "crystals": ["MgB₂ is indexed in P6/mmm, with a = 3.067 Å, c = 3.504 Å, as DFT relaxed it. It started from the Crystallography Open Database's entry 1000026, which PET-MAD relaxed first.", "CoAl is indexed in Pm-3m, with a = 2.818 Å, as DFT relaxed it. It started from the Materials Project's entry mp-284, which PET-MAD relaxed first."], "structure_relaxed_by_PET_MAD": {"cell_angstrom": [[-4.424, 8.069, 0.0], [-11.286, -2.69, 0.0], [0.0, 0.0, 26.493]], "elements": ["B", "B", "B", "B", "B", "B", "Mg", "Mg", "Mg", "B", "B", "B", "B", "B", "B", "Mg", "Mg", "Mg", "B", "B", "B", "B", "B", "B", "Mg", "Mg", "Mg", "B", "B", "B", "B", "B", "B", "Mg", "Mg", "Mg", "B", "B", "B", "B", "B", "B", "Mg", "Mg", "Mg", "B", "B", "B", "B", "B", "B", "Mg", "Mg", "Mg", "B", "B", "B", "B", "B", "B", "Mg", "Mg", "Mg", "B", "B", "B", "B", "B", "B", "Mg", "Mg", "Mg", "B", "B", "B", "B", "B", "B", "Mg", "Mg", "Mg", "B", "B", "B", "B", "B", "B", "Mg", "Mg", "Mg", "Al", "Al", "Al", "Al", "Al", "Al", "Al", "Al", "Al", "Co", "Co", "Co", "Co", "Co", "Co", "Co", "Co", "Co", "Al", "Al", "Al", "Al", "Al", "Al", "Al", "Al", "Al", "Co", "Co", "Co", "Co", "Co", "Co", "Co", "Co", "Co", "Al", "Al", "Al", "Al", "Al", "Al", "Al", "Al", "Al", "Co", "Co", "Co", "Co", "Co", "Co", "Co", "Co", "Co", "Al", "Al", "Al", "Al", "Al", "Al", "Al", "Al", "Al", "Co", "Co", "Co", "Co", "Co", "Co", "Co", "Co", "Co"], "positions_angstrom": [[-13.241, 2.334, 13.665], [-10.727, 0.946, 13.426], [-16.056, 5.428, 13.303], [-12.546, 0.729, 13.512], [-9.128, -0.827, 13.457], [-16.114, 3.62, 13.375], [-8.469, 2.39, 12.705], [-6.933, -0.424, 12.724], [-9.949, 4.99, 12.782], [-11.756, -1.228, 12.422], [-14.63, 4.23, 12.799], [-13.278, 1.482, 12.222], [-11.787, 0.471, 12.045], [-10.169, -2.032, 12.515], [-13.24, 3.256, 12.182], [-5.4, 2.25, 12.337], [-3.939, -0.415, 12.161], [-6.877, 4.933, 12.202], [-10.31, 1.356, 11.72], [-8.809, -1.327, 11.76], [-11.798, 4.034, 11.642], [-8.845, 0.387, 11.465], [-11.793, 5.743, 11.398], [-10.359, 3.092, 11.403], [-3.962, 4.89, 11.24], [-2.469, 2.136, 11.157], [-5.417, 7.504, 11.121], [-7.344, 1.204, 10.993], [-10.305, 6.574, 10.944], [-8.842, 3.896, 10.922], [-7.332, 2.964, 10.711], [-5.859, 0.281, 10.738], [-8.812, 5.649, 10.723], [-10.733, -0.668, 10.282], [-13.726, 4.746, 10.354], [-12.225, 2.051, 10.223], [-5.86, 3.769, 10.236], [-4.396, 1.097, 10.239], [-7.343, 6.46, 10.23], [-4.397, 2.84, 9.93], [-2.93, 0.143, 9.916], [-5.876, 5.515, 9.902], [-9.298, 1.898, 9.575], [-7.823, -0.791, 9.575], [-10.773, 4.588, 9.575], [-2.918, 3.648, 9.298], [-1.443, 0.958, 9.298], [-4.392, 6.337, 9.298], [-12.728, 0.017, 9.02], [-11.254, -2.672, 9.02], [-14.203, 2.707, 9.02], [-6.348, 1.767, 8.743], [-4.874, -0.923, 8.743], [-7.823, 4.456, 8.743], [-11.259, 0.824, 8.366], [-9.784, -1.866, 8.366], [-12.734, 3.514, 8.366], [-9.766, -0.107, 8.075], [-12.716, 5.272, 8.075], [-11.241, 2.583, 8.075], [-4.864, 4.331, 7.988], [-3.389, 1.641, 7.988], [-6.339, 7.02, 7.988], [-8.251, 0.724, 7.597], [-11.201, 6.103, 7.597], [-9.726, 3.414, 7.597], [-8.238, 2.479, 7.342], [-6.763, -0.21, 7.342], [-9.713, 5.169, 7.342], [-11.764, -1.198, 7.135], [-14.713, 4.181, 7.135], [-13.238, 1.492, 7.135], [-6.7, 3.324, 6.784], [-5.226, 0.634, 6.784], [-8.175, 6.014, 6.784], [-5.273, 2.355, 6.537], [-3.798, -0.335, 6.537], [-6.747, 5.045, 6.537], [-10.121, 1.449, 6.256], [-8.646, -1.241, 6.256], [-11.595, 4.138, 6.256], [-3.779, 3.203, 5.812], [-2.304, 0.513, 5.812], [-5.254, 5.893, 5.812], [-4.254, 4.694, 5.639], [-2.779, 2.004, 5.639], [-5.728, 7.384, 5.639], [-7.124, 1.342, 5.5], [-10.074, 6.721, 5.5], [-8.599, 4.032, 5.5], [-18.899, 8.654, 14.822], [-16.732, 2.053, 14.806], [-18.96, 3.605, 14.912], [-25.62, 8.186, 15.03], [-21.148, 5.109, 14.999], [-23.417, 1.569, 14.904], [-23.334, 6.659, 15.076], [-25.656, 3.065, 14.953], [-16.688, 7.102, 14.959], [-14.442, 3.245, 14.878], [-16.648, 4.653, 15.034], [-18.966, 6.122, 14.976], [-21.237, 2.616, 15.149], [-21.114, 7.65, 14.97], [-23.459, 4.157, 15.014], [-18.995, 1.087, 14.899], [-25.563, 5.664, 15.008], [-27.765, 7.083, 15.094], [-13.326, 2.43, 17.005], [-15.551, 3.91, 17.005], [-17.813, 5.416, 16.99], [-20.053, 1.821, 17.0], [-20.019, 6.914, 16.978], [-22.327, 3.326, 17.042], [-22.253, 8.423, 16.953], [-24.536, 4.807, 17.031], [-26.763, 6.284, 17.064], [-19.983, 9.456, 16.939], [-17.792, 2.878, 16.962], [-20.046, 4.359, 17.018], [-22.35, 0.774, 17.024], [-22.269, 5.864, 17.045], [-24.584, 2.268, 16.979], [-24.522, 7.35, 17.042], [-15.527, 6.455, 16.987], [-17.756, 7.967, 16.981], [-18.88, 8.694, 19.0], [-16.693, 2.119, 19.0], [-18.93, 3.613, 19.0], [-25.642, 8.096, 19.0], [-21.167, 5.107, 19.0], [-23.454, 1.521, 19.0], [-23.404, 6.602, 19.0], [-25.692, 3.015, 19.0], [-16.643, 7.199, 19.0], [-14.431, 3.165, 19.0], [-16.668, 4.659, 19.0], [-18.905, 6.153, 19.0], [-21.192, 2.567, 19.0], [-21.142, 7.648, 19.0], [-23.429, 4.061, 19.0], [-18.955, 1.073, 19.0], [-25.666, 5.556, 19.0], [-27.904, 7.05, 19.0], [-13.312, 2.418, 20.993], [-15.549, 3.912, 20.993], [-17.787, 5.406, 20.993], [-20.074, 1.82, 20.993], [-20.024, 6.9, 20.993], [-22.311, 3.314, 20.993], [-22.261, 8.395, 20.993], [-24.548, 4.808, 20.993], [-26.785, 6.303, 20.993], [-19.999, 9.441, 20.993], [-17.812, 2.866, 20.993], [-20.049, 4.36, 20.993], [-22.336, 0.774, 20.993], [-22.286, 5.854, 20.993], [-24.573, 2.268, 20.993], [-24.523, 7.349, 20.993], [-15.524, 6.452, 20.993], [-17.762, 7.946, 20.993]]}, "structure_relaxed_by_DFT": {"cell_angstrom": [[-4.424, 8.069, 0.0], [-11.286, -2.69, 0.0], [0.0, 0.0, 26.493]], "elements": ["B", "B", "B", "B", "B", "B", "Mg", "Mg", "Mg", "B", "B", "B", "B", "B", "B", "Mg", "Mg", "Mg", "B", "B", "B", "B", "B", "B", "Mg", "Mg", "Mg", "B", "B", "B", "B", "B", "B", "Mg", "Mg", "Mg", "B", "B", "B", "B", "B", "B", "Mg", "Mg", "Mg", "B", "B", "B", "B", "B", "B", "Mg", "Mg", "Mg", "B", "B", "B", "B", "B", "B", "Mg", "Mg", "Mg", "B", "B", "B", "B", "B", "B", "Mg", "Mg", "Mg", "B", "B", "B", "B", "B", "B", "Mg", "Mg", "Mg", "B", "B", "B", "B", "B", "B", "Mg", "Mg", "Mg", "Al", "Al", "Al", "Al", "Al", "Al", "Al", "Al", "Al", "Co", "Co", "Co", "Co", "Co", "Co", "Co", "Co", "Co", "Al", "Al", "Al", "Al", "Al", "Al", "Al", "Al", "Al", "Co", "Co", "Co", "Co", "Co", "Co", "Co", "Co", "Co", "Al", "Al", "Al", "Al", "Al", "Al", "Al", "Al", "Al", "Co", "Co", "Co", "Co", "Co", "Co", "Co", "Co", "Co", "Al", "Al", "Al", "Al", "Al", "Al", "Al", "Al", "Al", "Co", "Co", "Co", "Co", "Co", "Co", "Co", "Co", "Co"], "positions_angstrom": [[-13.299, 2.23, 13.719], [-10.775, 0.985, 13.48], [-16.048, 5.372, 13.306], [-12.578, 0.625, 13.53], [-9.126, -0.906, 13.502], [-16.128, 3.567, 13.382], [-8.477, 2.387, 12.723], [-6.96, -0.389, 12.736], [-9.985, 4.986, 12.783], [-11.83, -1.232, 12.459], [-14.656, 4.237, 12.814], [-13.274, 1.479, 12.256], [-11.775, 0.473, 12.072], [-10.2, -2.019, 12.554], [-13.267, 3.263, 12.263], [-5.448, 2.256, 12.253], [-3.972, -0.409, 12.168], [-6.886, 4.942, 12.188], [-10.312, 1.346, 11.738], [-8.838, -1.311, 11.773], [-11.831, 4.026, 11.673], [-8.857, 0.395, 11.442], [-11.826, 5.738, 11.406], [-10.37, 3.077, 11.41], [-3.979, 4.882, 11.261], [-2.466, 2.15, 11.147], [-5.445, 7.511, 11.114], [-7.354, 1.212, 10.979], [-10.322, 6.582, 10.962], [-8.853, 3.901, 10.943], [-7.34, 2.973, 10.723], [-5.866, 0.28, 10.744], [-8.824, 5.65, 10.745], [-10.757, -0.673, 10.304], [-13.738, 4.73, 10.377], [-12.245, 2.044, 10.254], [-5.876, 3.774, 10.23], [-4.399, 1.092, 10.244], [-7.355, 6.465, 10.232], [-4.399, 2.843, 9.926], [-2.933, 0.147, 9.91], [-5.876, 5.523, 9.894], [-9.298, 1.898, 9.575], [-7.823, -0.791, 9.575], [-10.773, 4.588, 9.575], [-2.918, 3.648, 9.298], [-1.443, 0.958, 9.298], [-4.392, 6.337, 9.298], [-12.728, 0.017, 9.02], [-11.254, -2.672, 9.02], [-14.203, 2.707, 9.02], [-6.348, 1.767, 8.743], [-4.874, -0.923, 8.743], [-7.823, 4.456, 8.743], [-11.259, 0.824, 8.366], [-9.784, -1.866, 8.366], [-12.734, 3.514, 8.366], [-9.766, -0.107, 8.075], [-12.716, 5.272, 8.075], [-11.241, 2.583, 8.075], [-4.864, 4.331, 7.988], [-3.389, 1.641, 7.988], [-6.339, 7.02, 7.988], [-8.251, 0.724, 7.597], [-11.201, 6.103, 7.597], [-9.726, 3.414, 7.597], [-8.238, 2.479, 7.342], [-6.763, -0.21, 7.342], [-9.713, 5.169, 7.342], [-11.764, -1.198, 7.135], [-14.713, 4.181, 7.135], [-13.238, 1.492, 7.135], [-6.7, 3.324, 6.784], [-5.226, 0.634, 6.784], [-8.175, 6.014, 6.784], [-5.273, 2.355, 6.537], [-3.798, -0.335, 6.537], [-6.747, 5.045, 6.537], [-10.121, 1.449, 6.256], [-8.646, -1.241, 6.256], [-11.595, 4.138, 6.256], [-3.779, 3.203, 5.812], [-2.304, 0.513, 5.812], [-5.254, 5.893, 5.812], [-4.254, 4.694, 5.639], [-2.779, 2.004, 5.639], [-5.728, 7.384, 5.639], [-7.124, 1.342, 5.5], [-10.074, 6.721, 5.5], [-8.599, 4.032, 5.5], [-18.914, 8.611, 14.908], [-16.745, 2.014, 14.816], [-18.965, 3.569, 14.95], [-25.623, 8.168, 15.059], [-21.163, 5.062, 15.036], [-23.416, 1.559, 14.908], [-23.338, 6.642, 15.107], [-25.662, 3.04, 14.995], [-16.706, 7.056, 15.004], [-14.443, 3.234, 14.876], [-16.655, 4.622, 15.041], [-18.98, 6.083, 14.998], [-21.235, 2.581, 15.158], [-21.114, 7.586, 14.965], [-23.466, 4.124, 15.014], [-19.005, 1.066, 14.938], [-25.556, 5.647, 15.003], [-27.754, 7.054, 15.1], [-13.335, 2.393, 17.01], [-15.558, 3.865, 17.011], [-17.819, 5.374, 17.002], [-20.06, 1.791, 17.017], [-20.028, 6.874, 16.994], [-22.332, 3.294, 17.044], [-22.256, 8.385, 16.958], [-24.54, 4.784, 17.037], [-26.773, 6.245, 17.066], [-20.001, 9.414, 16.956], [-17.799, 2.833, 16.968], [-20.05, 4.323, 17.033], [-22.366, 0.737, 17.034], [-22.274, 5.832, 17.054], [-24.59, 2.23, 16.987], [-24.531, 7.32, 17.052], [-15.536, 6.416, 17.005], [-17.77, 7.927, 17.0], [-18.887, 8.662, 19.015], [-16.7, 2.087, 19.015], [-18.937, 3.582, 19.015], [-25.648, 8.064, 19.015], [-21.174, 5.076, 19.015], [-23.461, 1.49, 19.015], [-23.411, 6.57, 19.015], [-25.698, 2.984, 19.015], [-16.65, 7.168, 19.015], [-14.438, 3.133, 19.015], [-16.675, 4.628, 19.015], [-18.912, 6.122, 19.015], [-21.199, 2.536, 19.015], [-21.149, 7.616, 19.015], [-23.436, 4.03, 19.015], [-18.962, 1.041, 19.015], [-25.673, 5.524, 19.015], [-27.91, 7.018, 19.015], [-13.319, 2.386, 21.007], [-15.556, 3.88, 21.007], [-17.793, 5.375, 21.007], [-20.08, 1.788, 21.007], [-20.03, 6.869, 21.007], [-22.318, 3.283, 21.007], [-22.268, 8.363, 21.007], [-24.555, 4.777, 21.007], [-26.792, 6.271, 21.007], [-20.006, 9.409, 21.007], [-17.818, 2.834, 21.007], [-20.056, 4.329, 21.007], [-22.343, 0.742, 21.007], [-22.293, 5.823, 21.007], [-24.58, 2.237, 21.007], [-24.53, 7.317, 21.007], [-15.531, 6.421, 21.007], [-17.768, 7.915, 21.007]]}, "run_times": ["search of a film's placings with PET-MAD (162 atoms): 257 s on 16 vCPUs (AMD EPYC).", "r²SCAN+rVV10 relaxation of a slab, 6 runs (72 to 162 atoms): 64 to 731 s each on 16 vCPUs (AMD EPYC, Intel Xeon)."]}